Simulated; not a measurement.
{"formula": "KLiBaBr4", "space_group": "P2_1/m", "property": "relaxed structure and formation energy", "method": {"name": "r²SCAN+rVV10", "program": "dft"}, "notes": ["A learned potential took the relaxation's first steps, and DFT finished it. No distortion of lower symmetry was looked for, except any that an order of spins or orbitals brings, so the crystal may be unstable against one.", "The hull is built from a list of measured and predicted phases of these elements, in the same method. Most of those were relaxed by a learned potential and then loosely by DFT, which in a few left the potential's cell as it was.", "A label such as Br1 counts that element's sites, in the structure's order.", "The formation energy is relative to bcc K, bcc Li, bcc Ba and solid Br₂.", "Our list of phases has no other structure of this formula, so none was compared.", "The gap of a halide in r²SCAN+rVV10 is typically 25 to 35% too narrow, by our tests."], "values": {"formation_energy_eV_per_atom": -2.119, "energy_above_hull_meV_per_atom": 38, "cohesive_energy_eV_per_atom": 3.65, "band_gap_eV": 4.75, "gap_is_direct": true, "least_direct_gap_eV": 4.75, "density_g_per_cm3": 3.81, "volume_Å3_per_atom": 31.31, "magnetic_order": "none", "dimensions_of_bonding": 3, "is_polar": false, "nearest_neighbours_Å": {"Li–Br": 2.45, "Ba–Br": 3.2, "K–Br": 3.29}, "neighbours": {"K": "9 Br (6 at 3.29 to 3.38 and 3 at 3.87 to 4.02 Å) and 2 Li at 3.70 and 3.76 Å", "Li": "4 Br (1 at 2.45, 2 at 2.46 and 1 at 2.48 Å) [LiBr₄ tetrahedron, angles 96 to 123°]", "Ba": "8 Br (6 at 3.20 to 3.28 and 2 at 3.77 Å)", "Br1": "1 Li at 2.48 Å, 3 Ba (1 at 3.22 and 2 at 3.77 Å) and 1 K at 3.29 Å", "Br2": "1 Li at 2.45 Å, 1 Ba at 3.20 Å and 4 K (1 at 3.36, 2 at 3.87 and 1 at 4.02 Å)", "Br3": "1 Li at 2.46 Å, 2 Ba at 3.28 Å and 2 K at 3.32 and 3.38 Å"}, "lowest_mixture_of_other_formulas": [{"formula": "BaBr2", "space_group": "Pnma", "share_of_atoms": 0.429, "formation_energy_eV_per_atom": -2.556, "structure_is_from": "the Materials Project"}, {"formula": "KBr", "space_group": "Fm-3m", "share_of_atoms": 0.286, "formation_energy_eV_per_atom": -1.979, "structure_is_from": "the Materials Project"}, {"formula": "LiBr", "space_group": "Fm-3m", "share_of_atoms": 0.286, "formation_energy_eV_per_atom": -1.736, "structure_is_from": "the Materials Project"}], "energy_above_that_mixture_meV_per_atom": 38}, "structure": {"cell": {"a": 7.007, "b": 7.226, "c": 9.193, "beta": 109.67}, "sites": [["K", "2e", 0.1997, 0.25, 0.0455], ["Li", "2e", 0.7607, 0.25, 0.1928], ["Ba", "2e", 0.2657, 0.25, 0.5717], ["Br", "2e", 0.573, 0.25, 0.3783], ["Br", "2e", 0.591, 0.25, 0.9127], ["Br", "4f", -0.009, 0.4965, 0.7266]], "relaxed_in": "r²SCAN+rVV10", "before_relaxation": {"source": "a calculated one from the Alexandria database", "space_group": "P2_1/m", "cell": {"a": 7.359, "b": 7.439, "c": 9.219, "beta": 109.4}, "sites": [["K", "2e", 0.2066, 0.25, 0.0481], ["Li", "2e", 0.7517, 0.25, 0.1919], ["Ba", "2e", 0.2617, 0.25, 0.5687], ["Br", "2e", 0.5656, 0.25, 0.3792], ["Br", "2e", 0.5761, 0.25, 0.9096], ["Br", "4f", 0.0047, 0.5002, 0.7276]]}}, "notes_on_the_results": {"notes": ["Through its 4 Br, Li shares edges with 3 Ba, and corners with 2 Ba. Through its 8 Br, Ba shares edges with 3 Li and 4 Ba, and corners with 2 Li and 2 Ba. That count leaves out K.", "No moments survive from a start with parallel spins.", "The band gap is direct, at Γ."], "on_the_method": {"known_error": "On compounds with a large volume per atom in our tests, it missed measured formation enthalpies by 0.06 eV per atom and volumes by 1.7% on average. Its competing phases and elements may have used any of our builds. Put on one zero, their energies agreed within 0.13 meV per atom in nine of ten, but about one magnetic run in fifty ended in another state."}}, "run_times": {"relaxation_and_ground_state": ["The learned potential PET-MAD, first guess at the structure, which DFT may not use (14 atoms): 9 s on 4 vCPUs (AMD EPYC).", "r²SCAN+rVV10 single point (14 atoms, 24 k-points, spin-polarised): 21 s on 4 vCPUs (Intel Xeon).", "r²SCAN+rVV10 single point (14 atoms, 100 k-points): 7 s on 16 vCPUs (Intel Xeon).", "r²SCAN+rVV10 relaxation (14 atoms, 24 k-points, 6 steps): 11 s on 16 vCPUs (Intel Xeon).", "r²SCAN+rVV10 single point with band energies, 2 runs (14 atoms, 24 k-points): 11 s (bands at 16 k-points) and 16 s (bands at 75 k-points) on 16 vCPUs (Intel Xeon).", "Together these used 14 vCPU-minutes."]}}